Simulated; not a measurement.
{"formula": "LaPd2Au3", "space_group": "P6/mmm", "property": "relaxed structure and formation energy", "method": {"name": "r²SCAN", "program": "our DFT code", "known_error": "On alloys and other crystals with few anions or none in our tests, it missed measured formation enthalpies by 0.05 eV per atom and volumes by 1.5% on average. Its competing phases and elements may have used one too. Put on one zero, their energies agreed within 0.13 meV per atom in nine of ten, but about one magnetic run in fifty ended in another state."}, "notes": ["A learned potential took the relaxation's first steps, and DFT finished it. No distortion of lower symmetry was looked for, except any that an order of spins or orbitals brings, so the crystal may be unstable against one.", "The values with spin–orbit coupling rest on a further run, with no atom moved. All the others leave it out. In our tests on six compounds, our DFT code and VASP differed by 0.01 eV per atom on average in the coupling's effect on the formation energy.", "The hull is built from a list of measured and predicted phases of these elements, in the same method. Most of those were relaxed by a learned potential and then loosely by DFT, which in a few left the potential's cell as it was.", "In our tests the cohesive energies of 22 transition metals missed by 0.4 eV per atom on average, and a compound carries its elements' errors in proportion.", "The states at the Fermi level are averaged over about 0.1 eV.", "The formation energy is relative to double hcp La, fcc Pd (ferromagnetic in r²SCAN, unlike the real metal; the moments lower it by about 10 meV per atom) and fcc Au."], "structure": {"cell": {"a": 5.484, "c": 4.579}, "sites": [["La", "1a", 0, 0, 0], ["Pd", "2c", "1/3", "2/3", 0], ["Au", "3g", 0.5, 0, 0.5]], "relaxed_in": "r²SCAN", "before_relaxation": {"source": "a calculated one from the Open Quantum Materials Database", "space_group": "P6/mmm", "cell": {"a": 5.52, "c": 4.626}, "sites": [["La", "1a", 0, 0, 0], ["Pd", "2c", "1/3", "2/3", 0], ["Au", "3g", 0.5, 0, 0.5]]}}, "values": {"formation_energy_eV_per_atom": -0.639, "energy_above_hull_meV_per_atom": 55, "cohesive_energy_eV_per_atom": 4.37, "band_gap_eV": 0.0, "states_at_fermi_level_per_eV_per_atom": 0.24, "unenhanced_sommerfeld_coefficient_mJ_per_K2_per_mol_of_atoms": 0.56, "density_g_per_cm3": 13.13, "volume_Å3_per_atom": 19.87, "magnetic_order": "none", "formation_energy_with_spin_orbit_eV_per_atom": -0.657, "band_gap_with_spin_orbit_eV": 0.0, "states_at_fermi_level_with_spin_orbit_per_eV_per_atom": 0.23, "dimensions_of_bonding": 3, "is_polar": false, "nearest_neighbours_Å": {"Au–Au": 2.74, "Pd–Au": 2.78, "La–Pd": 3.17}, "neighbours": {"La": "6 Pd at 3.17 Å and 12 Au at 3.57 Å", "Pd": "6 Au at 2.78 Å, 3 La at 3.17 Å and 3 Pd at 3.17 Å", "Au": "4 Au at 2.74 Å, 4 Pd at 2.78 Å and 4 La at 3.57 Å [icosahedron]"}, "lowest_mixture_of_other_formulas": [{"formula": "La2Pd5Au5", "space_group": "Pmmm", "share_of_atoms": 0.629, "formation_energy_eV_per_atom": -0.656, "structure_is_from": "OQMD"}, {"formula": "LaPd2Au4", "space_group": "I4/mmm", "share_of_atoms": 0.249, "formation_energy_eV_per_atom": -0.561, "structure_is_from": "Alexandria"}, {"formula": "La14Au51", "space_group": "P-6", "share_of_atoms": 0.122, "formation_energy_eV_per_atom": -0.712, "structure_is_from": "the Materials Project"}], "energy_above_that_mixture_meV_per_atom": 1}, "notes_on_the_results": {"notes": ["The crystal lies 55 meV per atom above another structure of this formula, one built by analogy with a form of CePt₂Au₃, in space group Imm2. That structure has a formation energy of −0.694 eV per atom and 19.4 Å³ per atom, and is listed with 6 atoms in its primitive cell. On its own mesh of k-points, that structure's gap is zero in r²SCAN.", "The relaxed crystal is itself among the listed phases, one from OQMD.", "No lower state came from starting with parallel spins.", "Its electrons could fill whole bands, but these overlap the next by at least 0.96 eV."]}, "run_times": {"relaxation_and_ground_state": ["The learned potential PET-MAD, first guess at the structure, which DFT may not use (6 atoms): 12 s on 4 vCPUs (AMD EPYC).", "Our DFT code, r²SCAN single point, 5 runs (6 atoms): from 8 s (80 k-points, spin-polarised) to 11 s (891 k-points) on 4 vCPUs (AMD EPYC), summing to 47 s.", "Our DFT code, r²SCAN relaxation (6 atoms, 392 k-points, 5 steps): 12 s on 4 vCPUs (AMD EPYC).", "Our DFT code, r²SCAN relaxation (6 atoms, 891 k-points, 4 steps): 8 s on 16 vCPUs (AMD EPYC).", "Our DFT code, r²SCAN single point with band energies (6 atoms, 441 k-points, bands at 152 k-points): 16 s on 4 vCPUs (AMD EPYC).", "Our DFT code, r²SCAN single point with density of states (6 atoms, 189 k-points, 1,512-point k-mesh for the density of states): 19 s on 4 vCPUs (AMD EPYC).", "Our DFT code, r²SCAN+SOC single point with density of states (6 atoms, 189 k-points, 1,512-point k-mesh for the density of states): 20 s on 16 vCPUs (AMD EPYC).", "Together these used 15 vCPU-minutes."]}}